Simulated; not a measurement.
{"conductor": "Ni3Si (L12)", "grain_boundary": "asymmetric 43.2° boundary (5 -8 4)/(-10 -2 1) (Σ35)", "series": ["Asymmetric high-angle grain boundaries in Ni3Si (L12)", "The asymmetric 43.2° boundary (5 -8 4)/(-10 -2 1) (Σ35) in cubic conductors"], "method_of_the_energies": "Plane-wave PAW DFT in our DFT code, at 0 K, without vibrations or spin–orbit coupling. The periodic cell has 368 atoms, and two boundaries about 16 Å apart, which an inversion makes alike. r²SCAN relaxed its atoms (to 0.015 eV/Å, on a coarser mesh, and without the program's test for saddles) and its third vector. The energies are single points on a mesh of 18 k-points in the whole zone, in a single layer along the normal, with a Gaussian smearing of 0.15 eV extrapolated to none, and with the search for lower electronic states on. Those in PBEsol and RPBE are on r²SCAN's structures, scaled evenly to each method's own bulk volume. The plane waves fade out smoothly around 480 eV in r²SCAN, 450 eV in PBEsol and 450 eV in RPBE. The boundary's energy is the excess over the perfect crystal, on the same k-points in the plane, so that much of their error cancels.", "method_of_the_resistance": "Landauer transmission at zero bias between two semi-infinite perfect crystals, from plane-wave PAW DFT in our DFT code, in r²SCAN, PBEsol and LAK (the meta-GGA of Lebeda, Aschebrock and Kümmel), all on one structure. The junction's potential comes from a slab of 542 atoms, with about 15 Å or more of each crystal, k-points that span 38 Å or more, a Gaussian smearing of 0.1 eV and no search for lower electronic states. Each crystal's potential comes from a bulk run of its own. The plane waves fade out smoothly around 480 eV in r²SCAN, 360 eV in PBEsol and 570 eV in LAK. The conductance per area, G, is averaged over the electrons' energies at 300 K, with the atoms at rest, and is summed over 38 inequivalent k-points in r²SCAN, on a fixed mesh of 12×6. With G₁ and G₂ the perfect crystals' ballistic conductances, the specific resistance is 1/G − (1/G₁ + 1/G₂)/2, a formula that takes the arriving electrons' directions to be randomised. 1 fΩ m² is 10⁻¹⁵ Ω m². The junction is one boundary of the periodic cell, cut midway to the next on each side, and not relaxed again. The program's second, refined self-consistent run was left out.", "structure_found_by": "Learned potentials only proposed the structures. 4 independent searches, and one more from their best, made 6,484 trials on the learned PET-MAD-XS, many with annealing, that varied the grains' slide and the boundary's number of atoms, and exchanged unlike atoms, at the crystal's own composition. The learned PET-MAD ranked the best, and another learned potential annealed the lowest again. r²SCAN relaxed 22 candidates, and this is the lowest that ended soundly, as the relaxation's mesh ranked them. No larger repeat was tried, and the search kept the boundary to a layer about 10 Å thick.", "tests": "These tests began from our usual meshes, which have a single layer of k-points along the normal. We tested one randomly drawn high-angle boundary in each of nine conductors, in r²SCAN. Grains about 1.7 times as thick changed the energy by at most 3%. Outside MoSi2, they changed the resistance by 4% in Cu and by under 2% in the rest. In six, 18 Å of each crystal in place of 11, and a finer sum over k-points, each changed the resistance by under 1%. MoSi2's changed by 7% with a longer slab and by 2% with a finer sum. Searches twice as long, from other seeds, changed the energy by at most 1.9% for eight boundaries in elemental metals and eight in compounds, but two of their resistances by 5 and 9%. For one boundary each in CoAl, RhAl, IrAl, NiSi and NiSi2, 22 Å of each crystal in place of 15 changed the resistance by at most 0.4%, though a crystal's potential had strayed by up to 0.5 eV. On 15 ordered grain boundaries in 11 conductors, 25 Å of each crystal in the slab changed the resistance by at most 0.5%. As a second code, SIESTA with TBtrans repeated 21 of our smaller general boundaries and faults in PBEsol, on the same structures and by the same formula. Of those, 9 had guests, and all were drawn at random. Our DFT code's whole resistance differed from SIESTA's by a median 0.9%, and by at most 19%.", "lab_check": "We found no usable measurement of the resistance of a boundary or fault in such a compound. On elemental metals' clean boundaries this method missed its lab check, as in earlier studies, since real polycrystals resisted up to several times as much. These energies haven't been compared with measurements.", "geometry": {"chosen": "At random, from the boundaries with unlike planes on the two sides that fit a small periodic cell, are turned by over 15° and lie over 10° from a symmetric one, leaving out those near Σ3 to Σ11. It stands for a general boundary, but isn't a draw from a real film's.", "lower grain": {"plane": "(5 -8 4)", "along_x": "[0 -1 -2]"}, "upper grain": {"plane": "(-10 -2 1)", "along_x": "[0 -1 -2]"}, "disorientation_deg": 43.2, "that_smallest_equivalent_rotation's_axis_from_the_boundary's_normal_deg": 38, "sigma": 35, "largest_strain_of_either_grain_in_the_plane_percent": 0.0, "r²SCAN_lattice_constants_A": [3.464, 3.464, 3.464]}, "doubts": ["Some of these results are doubtful; see the notes after them."], "energy_J_m2": {"r²SCAN": 1.52, "PBEsol": 1.58, "RPBE": 1.23}, "resistance": {"r²SCAN": {"specific_resistance_fOhm_m2": 9.24, "conductance_per_fOhm_m2": 0.07988, "perfect_crystal's_ballistic_conductance_per_fOhm_m2": {"lower grain": 0.316, "upper grain": 0.295}, "percent_of_channels_reflected": {"lower grain": 74.7, "upper grain": 72.9}, "percent_that_must_reflect_for_want_of_a_channel_at_the_same_wavevector_of_this_cell": {"lower grain": 16.0, "upper grain": 10.0}, "change_in_the_resistance_on_every_other_k_point_percent": 1.2}, "PBEsol": {"specific_resistance_fOhm_m2": 10.5, "conductance_per_fOhm_m2": 0.07114, "perfect_crystal's_ballistic_conductance_per_fOhm_m2": {"lower grain": 0.29, "upper grain": 0.269}, "percent_of_channels_reflected": {"lower grain": 75.4, "upper grain": 73.5}, "percent_that_must_reflect_for_want_of_a_channel_at_the_same_wavevector_of_this_cell": {"lower grain": 18.0, "upper grain": 11.0}, "change_in_the_resistance_on_every_other_k_point_percent": -0.6}, "LAK": {"specific_resistance_fOhm_m2": 7.89, "conductance_per_fOhm_m2": 0.09205, "perfect_crystal's_ballistic_conductance_per_fOhm_m2": {"lower grain": 0.348, "upper grain": 0.325}, "percent_of_channels_reflected": {"lower grain": 73.5, "upper grain": 71.7}, "percent_that_must_reflect_for_want_of_a_channel_at_the_same_wavevector_of_this_cell": {"lower grain": 16.0, "upper grain": 11.0}, "change_in_the_resistance_on_every_other_k_point_percent": -4.2}}, "its_range_across_methods_as_percent_of_their_mean": 28.0, "resistivity_that_one_such_boundary_across_a_line_every_10_nm_would_add_uOhm_cm": {"r²SCAN": 92.4, "PBEsol": 105, "LAK": 78.9}, "resistance_over_that_of_a_wall_that_scatters_every_electron_at_random": {"r²SCAN": 2.8, "PBEsol": 2.9, "LAK": 2.7}, "copper_by_the_same_methods": {"of": "the same boundary", "specific_resistance_fOhm_m2": {"r²SCAN": 0.178, "PBEsol": 0.177, "LAK": 0.183}, "this_one's_over_that": {"r²SCAN": 52, "PBEsol": 59, "LAK": 43}}, "another_form_of_this_boundary": {"about": "In r²SCAN, the highest form on which one of the searches ended, as the relaxation's mesh ranked them.", "energy_J_m2": 1.55, "specific_resistance_fOhm_m2": 7.11}, "the_boundary": {"about": "In r²SCAN, against the perfect crystal with as many atoms. An atom is disturbed if its dozen or so nearest neighbours lie, as a root mean square, over 0.24 Å from their places on either side, where one of the wrong element counts as missing.", "repeat's_area_A2": 123.0, "excess_volume_A3_per_A2": 0.27, "disturbed_atoms_per_nm2": 55.3, "thickness_of_their_layer_A": 8.9, "change_in_pairs_within_2.96_A_per_nm2": {"Si–Si": 0.8, "Si–Ni": -22.0, "Ni–Ni": -0.8}, "shortest_distances_A": {"Si–Si": {"here": 2.63, "in_the_bulk": 3.46}, "Si–Ni": {"here": 2.1, "in_the_bulk": 2.45}, "Ni–Ni": {"here": 2.28, "in_the_bulk": 2.45}}, "roomiest_hole's_distance_to_its_atoms_A": {"here": 1.94, "in_the_bulk": 1.73}}, "structure": {"repeat_in_the_plane_A": [[7.746, 0.0, 0.0], [0.0, 15.8746, 0.0]], "lower_crystal": {"fills_the_heights_below_A": -0.085, "vectors_A": [[-7.746, 0.0, 0.0], [0.0, -15.8746, 0.0], [3.0984, 3.7797, 0.3381]], "atoms_A": [["Si", 3.873, 0.0, 0.0], ["Ni", 1.549, 0.378, -0.676], ["Ni", 3.098, 2.268, -0.507], ["Ni", 2.324, 1.134, 1.521]]}, "atoms_between_A": [["Si", 3.873, 0.0, 0.0], ["Ni", 0.0, 7.937, 0.0], ["Ni", 5.405, 1.822, 0.146], ["Ni", 1.564, 9.822, 0.17], ["Ni", 3.043, 11.759, 0.213], ["Si", 6.961, 3.778, 0.365], ["Ni", 4.654, 13.601, 0.482], ["Ni", 0.761, 5.651, 0.529], ["Si", 2.294, 7.543, 0.681], ["Ni", 6.208, 15.479, 0.706], ["Ni", -0.005, 1.521, 0.845], ["Ni", 3.914, 9.615, 0.923], ["Si", 5.455, 11.353, 0.993], ["Ni", 1.524, 3.381, 1.068], ["Ni", 4.543, 7.24, 1.18], ["Ni", 6.964, 13.203, 1.188], ["Ni", 3.093, 5.262, 1.206], ["Si", 0.766, 15.105, 1.315], ["Ni", 2.312, 1.071, 1.505], ["Ni", 6.191, 9.051, 1.514], ["Ni", -0.006, 10.966, 1.653], ["Si", 3.864, 3.02, 1.696], ["Ni", 1.572, 12.851, 1.837], ["Ni", 5.429, 5.069, 1.976], ["Si", 7.0, 6.812, 2.007], ["Ni", 3.158, 14.675, 2.119], ["Ni", 0.769, 8.696, 2.222], ["Ni", 4.643, 0.759, 2.225], ["Ni", 6.164, 2.69, 2.328], ["Si", 2.32, 10.583, 2.366], ["Ni", 3.904, 12.33, 2.437], ["Ni", 7.696, 4.564, 2.609], ["Si", 5.455, 14.369, 2.666], ["Ni", 1.557, 6.428, 2.687], ["Ni", 3.088, 8.375, 2.809], ["Ni", 6.983, 0.431, 2.874], ["Si", 0.737, 2.282, 3.124], ["Ni", 4.763, 10.112, 3.221], ["Ni", 2.266, 4.146, 3.264], ["Ni", 6.197, 12.071, 3.292], ["Ni", 0.036, 13.971, 3.369], ["Ni", 5.339, 7.654, 3.386], ["Si", 3.817, 5.969, 3.402], ["Ni", 1.508, 15.812, 3.517], ["Si", 7.048, 9.829, 3.595], ["Ni", 3.022, 1.917, 3.663], ["Ni", 0.803, 11.699, 3.825], ["Ni", 4.618, 3.769, 3.883], ["Si", 2.266, 13.624, 4.172], ["Ni", 0.007, 7.451, 4.251], ["Ni", 3.89, 15.588, 4.322], ["Ni", 6.163, 5.635, 4.408], ["Si", 5.429, 1.483, 4.421], ["Ni", 1.557, 9.43, 4.507], ["Ni", 3.065, 11.331, 4.551], ["Ni", 4.521, 13.313, 4.566], ["Ni", 6.9, 3.3, 4.617], ["Si", 0.806, 5.265, 4.683], ["Ni", 2.482, 7.217, 4.783], ["Ni", 6.227, 15.073, 4.805], ["Si", 3.819, 9.103, 5.07], ["Ni", 7.676, 1.104, 5.196], ["Ni", 5.999, 8.764, 5.285], ["Si", 7.074, 12.847, 5.334], ["Si", 2.242, 0.725, 5.431], ["Ni", 3.094, 4.943, 5.446], ["Ni", 1.505, 3.048, 5.479], ["Ni", 5.204, 11.098, 5.535], ["Ni", 7.511, 10.638, 5.733], ["Ni", 3.912, 2.553, 5.855], ["Ni", 0.722, 14.727, 5.857], ["Ni", 1.472, 12.347, 6.08], ["Si", 5.257, 4.493, 6.128], ["Si", 0.41, 8.444, 6.29], ["Ni", 4.383, 6.903, 6.333], ["Si", 3.712, 12.564, 6.555], ["Ni", 5.105, 0.364, 6.594], ["Ni", 7.594, 4.548, 6.617], ["Ni", 3.106, 14.765, 6.623], ["Ni", 6.726, 6.824, 6.658], ["Ni", 1.463, 6.371, 6.661], ["Ni", 5.63, 13.771, 6.679], ["Ni", 2.585, 8.559, 6.906], ["Ni", 6.425, 2.513, 7.02], ["Si", 7.418, 0.414, 7.348], ["Ni", 2.169, 1.41, 7.42], ["Ni", 6.019, 9.329, 7.494], ["Ni", 2.914, 10.827, 7.664], ["Ni", 0.696, 10.089, 7.752], ["Ni", 3.529, 4.254, 7.785], ["Ni", 7.507, 12.402, 7.848], ["Si", 1.309, 3.448, 7.927], ["Ni", 5.231, 11.563, 7.959], ["Si", 4.356, 2.06, 7.971], ["Ni", 5.797, 5.179, 8.206], ["Ni", 2.109, 13.095, 8.214], ["Ni", 2.982, 6.71, 8.483], ["Si", 0.389, 5.837, 8.509], ["Ni", 1.304, 15.272, 8.571], ["Si", 5.198, 7.396, 8.606], ["Ni", 6.683, 14.566, 8.611], ["Ni", 4.374, 13.779, 8.611], ["Ni", 7.594, 8.032, 8.74], ["Ni", 3.612, 0.119, 8.911], ["Ni", 5.963, 0.958, 9.06], ["Si", 2.14, 8.903, 9.163], ["Ni", 4.346, 9.588, 9.17], ["Ni", 0.496, 1.695, 9.195], ["Si", 6.788, 10.503, 9.381], ["Ni", 2.804, 2.489, 9.541], ["Ni", 7.456, 3.969, 9.589], ["Ni", 1.343, 11.302, 9.622], ["Ni", 5.176, 3.285, 9.627], ["Si", 3.639, 11.899, 9.739], ["Ni", 2.058, 4.787, 9.797], ["Ni", 6.049, 12.649, 9.935], ["Si", 0.515, 13.47, 10.006], ["Ni", 4.375, 5.51, 10.103], ["Ni", 6.7, 6.269, 10.238], ["Ni", 2.751, 14.189, 10.312], ["Ni", 1.333, 7.015, 10.372], ["Si", 5.194, 14.984, 10.425], ["Ni", 7.548, 15.689, 10.596], ["Ni", 3.657, 7.753, 10.601], ["Ni", 5.978, 8.543, 10.637], ["Si", 2.052, 0.569, 10.672], ["Ni", 0.531, 9.294, 10.813], ["Ni", 4.407, 1.33, 10.928], ["Si", 6.714, 2.102, 11.04], ["Ni", 2.865, 10.045, 11.099], ["Ni", 5.183, 10.777, 11.223], ["Ni", 1.212, 2.93, 11.269], ["Si", 3.632, 3.651, 11.417], ["Ni", 7.516, 11.532, 11.472], ["Ni", 6.004, 4.391, 11.613], ["Ni", 2.083, 12.303, 11.672], ["Ni", 4.413, 13.068, 11.723], ["Si", 0.521, 5.129, 11.728], ["Ni", 2.813, 5.868, 11.93], ["Ni", 6.738, 13.819, 11.947], ["Si", 5.174, 6.636, 12.103], ["Ni", 1.3, 14.584, 12.164], ["Ni", 7.506, 7.428, 12.243], ["Ni", 3.627, 15.339, 12.272], ["Si", 2.087, 8.146, 12.432], ["Ni", 5.959, 0.221, 12.435], ["Ni", 4.441, 8.904, 12.592], ["Ni", 0.524, 0.994, 12.596], ["Ni", 2.83, 1.744, 12.728], ["Si", 6.732, 9.656, 12.761], ["Ni", 5.172, 2.495, 12.928], ["Ni", 1.304, 10.367, 12.935], ["Si", 3.642, 11.182, 13.117], ["Ni", 7.488, 3.245, 13.163], ["Ni", 5.934, 11.933, 13.281], ["Ni", 2.07, 3.998, 13.296], ["Ni", 4.396, 4.759, 13.439], ["Si", 0.534, 12.694, 13.463], ["Ni", 6.729, 5.528, 13.629], ["Ni", 2.893, 13.449, 13.637], ["Si", 5.181, 14.204, 13.784], ["Ni", 1.295, 6.268, 13.789], ["Ni", 3.629, 7.02, 13.948], ["Ni", 7.486, 14.974, 13.972], ["Si", 2.078, 15.727, 14.126], ["Ni", 5.96, 7.777, 14.126], ["Ni", 4.394, 0.614, 14.292], ["Ni", 0.531, 8.522, 14.305], ["Ni", 2.864, 9.282, 14.455], ["Si", 6.725, 1.356, 14.461], ["Ni", 5.185, 10.042, 14.631], ["Ni", 1.319, 2.098, 14.64], ["Ni", 7.51, 10.8, 14.786], ["Si", 3.618, 2.863, 14.794], ["Ni", 2.085, 11.55, 14.96], ["Ni", 5.92, 3.633, 14.979], ["Si", 0.523, 4.383, 15.146], ["Ni", 4.411, 12.306, 15.165], ["Ni", 6.729, 13.066, 15.31], ["Ni", 2.852, 5.136, 15.316], ["Ni", 1.304, 13.824, 15.468], ["Si", 5.176, 5.891, 15.48], ["Ni", 3.63, 14.589, 15.647], ["Ni", 7.5, 6.646, 15.661], ["Si", 2.079, 7.401, 15.819], ["Ni", 5.952, 15.338, 15.819]], "upper_crystal": {"fills_the_heights_above_A": 15.903, "vectors_A": [[-7.746, 0.0, 0.0], [0.0, -15.8746, 0.0], [-3.0984, 1.5119, 0.3381]], "atoms_A": [["Si", 2.079, 7.401, 15.819], ["Ni", -0.245, 6.645, 15.65], ["Ni", 1.305, 6.267, 13.79], ["Ni", 0.53, 8.535, 14.298]]}}, "notes_on_the_results": {"doubts": ["Atoms in the middle between the two boundaries lie up to 0.2 Å from the crystal's sites, so the junction is strained where it meets the perfect crystals, and a longer cell may give other values.", "In r²SCAN another form, within 0.03 J/m² of this one, resists 23% less.", "Moments lower the cell by 0.02 eV in r²SCAN (with up to 0.2 μB). Not every method gains by them, so they may be a functional's error. The energy takes that state, unrelaxed, but the structure and the resistance are those of the higher state without spin."]}, "run_times": ["r²SCAN relaxation of the bulk, in our DFT code (4 atoms): 7 s on one H100.", "search for the boundary's low forms, on the learned potentials PET-MAD-XS and PET-MAD, 5 runs: 8,737 to 8,925 s each on 32 vCPUs (AMD EPYC, Intel Xeon).", "anneals by molecular dynamics, and relaxations with a learned potential, and not DFT, 3 runs (356 to 388 atoms): 853 to 926 s each on one shared H100.", "r²SCAN relaxation of a form of the boundary, in our DFT code, 22 runs (356 to 388 atoms): 16 to 29 s each on one H100.", "r²SCAN single points of the grains' perfect crystals, in our DFT code, 2 runs (4 atoms): 9 to 24 s each on one H100.", "r²SCAN single point of the bicrystal, in our DFT code, 2 runs (356 to 368 atoms): 258 to 283 s each on one H100.", "PBEsol relaxation of the bulk, in our DFT code (4 atoms): 9 s on 16 vCPUs (AMD EPYC 9755).", "PBEsol single point of the bicrystal, in our DFT code (368 atoms): 48 s on one H100.", "PBEsol single points of the grains' perfect crystals, in our DFT code (4 atoms): 25 s on one H100.", "RPBE relaxation of the bulk, in our DFT code (4 atoms): 12 s on 16 vCPUs (AMD EPYC 9755).", "RPBE single point of the bicrystal, in our DFT code (368 atoms): 69 s on one H100.", "RPBE single points of the grains' perfect crystals, in our DFT code (4 atoms): 13 s on one H100.", "r²SCAN transmission in our DFT code, 2 runs (536 to 542 atoms): 560 to 569 s each on one H100.", "PBEsol transmission in our DFT code (542 atoms): 418 s on one H100.", "LAK transmission in our DFT code (542 atoms): 1,006 s on one H100."]}